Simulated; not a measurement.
{"formula": "C17H13BrN4O2", "space_group": "P-1", "property": "refractive index and optical absorption", "method": {"name": "r²SCAN+rVV10 by independent particles, moved to HSE06's gap, without excitons, local fields, phonons or spin–orbit coupling", "program": "dft", "known_error": "In our tests on three crystals of molecules or rare-gas atoms the refractive index was 6 to 9% too high, partly because their relaxed cells are denser than the measured ones."}, "notes": ["Local fields, which are strong in a molecule or a molecular ion, would lower the index most along its bonds, and can halve the birefringence, though they hardly changed a carbonate's.", "The onsets rest on HSE06's gap, which is too narrow in such crystals, and leave out excitons, which lower a real edge and so take back much of that error, or reverse it. In our two tests, that gap lay 0.3 and 0.4 eV above the measured edge of absorption.", "Coordinates of k are in the reciprocal axes of the conventional cell.", "The remaining notes are on the crystal's structure and ground state.", "In a crystal of molecules, the gap in r²SCAN+rVV10 was typically 35 to 45% narrower than by G₀W₀ in our tests."], "values": {"refractive_index_at_long_wavelengths": 1.89, "electronic_permittivity": 3.56, "refractive_index_at_589_nm": 1.99, "refractive_index_at_589_nm_by_polarisation": {"at 42° from b": 1.61, "at 48° from a": 1.96, "at 35° from c": 2.32}, "birefringence_at_long_wavelengths": 0.551, "birefringence_at_589_nm": 0.715, "abbe_number": 9.9, "onset_of_direct_absorption_at_1_per_μm_eV": 3.36, "onset_above_band_gap_eV": 0.01, "onset_of_direct_absorption_at_10_per_μm_eV": 3.43, "direct_absorption_at_589_nm_per_μm": 0, "efficiency_of_an_ideal_solar_cell_0.5_μm_thick_by_direct_absorption_percent": 1.8}, "structure": {"cell": {"a": 8.282, "b": 8.468, "c": 11.973, "alpha": 93.16, "beta": 107.04, "gamma": 113.3}, "sites": [["C", "2i", 0.0409, 0.3522, 0.4409], ["C", "2i", 0.0419, 0.2597, 0.5328], ["C", "2i", 0.0622, 1.0011, 0.8112], ["C", "2i", 0.0553, 0.23, 0.0767], ["C", "2i", 0.0866, 0.1475, 0.1794], ["C", "2i", 0.1152, 0.9759, 0.3687], ["C", "2i", 0.1208, 0.8818, 0.4684], ["C", "2i", 0.1249, 0.7, 0.6546], ["C", "2i", 0.1612, 0.7658, 0.1087], ["C", "2i", 0.2697, 1.0021, 1.002], ["C", "2i", 0.2589, 0.2079, 0.2726], ["C", "2i", 0.2729, 0.121, 0.3667], ["C", "2i", 0.2848, 0.9315, 0.5663], ["C", "2i", 0.2876, 0.8422, 0.66], ["C", "2i", 0.3849, 0.2297, 0.8914], ["C", "2i", 0.4144, 0.5275, 0.3136], ["C", "2i", 0.4299, 0.3693, 0.2769], ["H", "2i", 0.0581, 0.7481, 0.1517], ["H", "2i", 0.1658, 0.4638, 0.4428], ["H", "2i", 0.1695, 0.296, 0.6077], ["H", "2i", 0.1514, 0.6375, 0.0779], ["H", "2i", 0.3005, 0.8482, 0.1706], ["H", "2i", 0.3467, 0.3388, 0.8946], ["H", "2i", 0.4059, 0.208, 0.8074], ["H", "2i", 0.4048, 0.1692, 0.4395], ["H", "2i", 0.4126, 0.0429, 0.5727], ["H", "2i", 0.4133, 0.8839, 0.7371], ["H", "2i", 0.4498, 0.3712, 0.1908], ["H", "2i", 0.5105, 0.2567, 0.966], ["H", "2i", 0.4462, 0.6304, 0.6573], ["O", "2i", 0.1739, 0.3611, 0.0605], ["O", "2i", 0.42, 0.0709, 0.0832], ["N", "2i", 0.0491, 0.0833, 0.7201], ["N", "2i", 0.1239, 0.8509, 0.0075], ["N", "2i", 0.2346, 0.071, 0.9007], ["N", "2i", 0.4018, 0.6508, 0.3478], ["Br", "2i", 0.1298, 0.5716, 0.7797]], "relaxed_in": "r²SCAN+rVV10", "starting_structure": "a measured one from the Crystallography Open Database"}, "ground_state": {"method": "r²SCAN+rVV10", "program": "dft", "energy_above_hull_meV_per_atom": 242, "magnetic_order": "none"}, "notes_on_the_results": {"notes": ["Every transition is moved up by 0.65 eV, which makes the least direct gap 3.35 eV, as in HSE06. That is also its band gap.", "The transition across r²SCAN+rVV10's least direct gap, at the zone-boundary point k = (0.5, 0, 0), is forbidden or nearly so: its Kane energy 2|p|²/m is under 0.01 eV. The first transition at that point whose mean Kane energy is 1 eV or more lies 0.15 eV higher. But absorption is strong just above that gap, so the transition across the least direct gap doesn't describe the edge.", "Some polarisation reaches 1 per μm at 3.35 eV, and at 3.52 eV all of them do, a spread of 0.17 eV. The first polarisation lies at 32° from c and the last at 61° from a, 90° apart.", "Up to 10 eV, the mean ε₂, smoothed by 0.1 eV, has 8 peaks, of which the lowest in energy and the most prominent are 6.8 at 3.6 eV, 3.7 at 5.2 eV, 1.9 at 7.2 eV and 3.4 at 9.0 eV.", "The remaining notes are on the crystal's structure and ground state.", "Its volume ends 8% smaller than in the measured structure from which it began. The calculation leaves out thermal and zero-point expansion."]}, "run_times": {"this_property": ["HSE06 single point with band energies (74 atoms, 12 k-points, bands at 7 k-points): 66 s on 32 vCPUs (Intel Xeon).", "r²SCAN+rVV10 single point with independent-particle optics (74 atoms, 36 k-points, 296 bands, k·p interpolation between the k-points): 1.9 min on 16 vCPUs (Intel Xeon).", "r²SCAN+rVV10 single point with independent-particle optics (74 atoms, 36 k-points, 1 k-point for the optics, 103 empty bands): 1.8 min on 16 vCPUs (Intel Xeon).", "Together these used 95 vCPU-minutes."]}}